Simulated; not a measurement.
{"formula": "Li5CrCl8", "space_group": "Cmmm", "property": "phonon spectrum", "method": {"name": "harmonic phonons by finite displacements in r²SCAN+U", "program": "The DFT code for the forces and phonopy 4.13 for the interpolation, with our own scripts for the force constants and sums", "known_error": "In our tests of r²SCAN on magnetic insulators, mostly with a U, the highest optical frequency at Γ, without any longitudinal shift, was typically 1% from the measured one and at worst 35% (17 crystals), and the entropy, which lacks the spins' part, up to 22% too low (4)."}, "notes": ["The force constants are from frozen waves at 6 distinct wavevectors, on a superlattice that is at least 12 Å across.", "The LO–TO splitting is from Born charges and ε∞ found by perturbation theory with PBEsol+U, on the crystal as relaxed in PBEsol+U, with a U of 2.8 eV on Cr, so the longitudinal modes and the highest frequency are less sure than the rest.", "The optical frequencies at Γ are without the shift of the longitudinal modes.", "The sums over the modes are given whether or not the crystal survives to each temperature, and leave out anharmonicity, thermal expansion and the spins' part.", "An instability between the calculated wavevectors could be missed, as could a weak one to a uniform strain.", "The Debye temperature is that of a Debye spectrum with the same mean frequency, and can lie far from the usual one, which rests on the sound waves.", "The dispersion's lines are in the reciprocal axes of the conventional cell, and run from Γ up to the wave that doubles the primitive cell. A point with * is interpolated, which is least sure for the lowest branches, and can make a real mode imaginary. At ζ = 0 the longitudinal modes have their shift for that direction.", "Wavevectors q are in the reciprocal axes of the conventional cell. After ≡ comes the shortest equivalent one.", "The remaining notes are on the crystal's structure and ground state.", "In our tests on five chlorides and bromides, the gap in r²SCAN with a U was up to 1.5 eV too narrow.", "r²SCAN+U can choose the wrong magnetic order, or give one to a crystal that really has none."], "caution": "The crystal's structure or ground state is in some doubt; see the notes after the results.", "values": {"has_imaginary_modes": false, "highest_frequency_cm-1": 397, "optical_frequencies_at_gamma_cm-1": [90, 102, 107, 112, 123, 128, 131, 131, 133, 162, 169, 176, 182, 187, 190, 190, 191, 200, 201, 207, 210, 212, 224, 226, 227, 230, 234, 240, 242, 247, 250, 254, 256, 283, 303, 341, 350, 373, 388], "highest_longitudinal_frequency_at_gamma_cm-1": 393, "frequencies_at_zone_boundary_cm-1": {"q = (1/2, 1/2, 0)": [48, 49, 88, 96, 98, 110, 121, 121, 127, 132, 135, 148, 153, 158, 158, 186, 190, 194, 194, 194, 197, 203, 205, 213, 216, 222, 222, 229, 235, 235, 244, 251, 256, 256, 258, 280, 292, 334, 345, 346, 354, 397], "q = (0, 0, 1/2)": [51, 55, 62, 73, 86, 114, 118, 122, 129, 140, 140, 151, 152, 169, 174, 179, 180, 188, 192, 195, 195, 202, 204, 211, 219, 220, 224, 232, 232, 236, 238, 242, 257, 265, 282, 297, 304, 331, 340, 341, 375, 378], "q = (1, 0, 0) ≡ (0, 1, 0)": [64, 68, 82, 98, 99, 103, 104, 114, 121, 122, 128, 134, 134, 148, 166, 182, 190, 196, 198, 202, 202, 205, 205, 205, 220, 227, 227, 229, 232, 232, 237, 239, 242, 243, 261, 282, 308, 333, 344, 363, 370, 388], "q = (1/2, 1/2, 1/2)": [71, 80, 83, 84, 86, 105, 120, 126, 133, 134, 142, 149, 150, 163, 174, 176, 182, 184, 185, 198, 200, 208, 210, 215, 219, 225, 229, 230, 232, 237, 239, 243, 245, 266, 280, 290, 295, 331, 335, 348, 350, 359], "q = (1, 0, 1/2) ≡ (0, 1, 1/2)": [76, 79, 82, 85, 86, 89, 94, 127, 130, 143, 149, 149, 153, 156, 164, 175, 178, 194, 198, 199, 199, 200, 206, 209, 216, 217, 226, 230, 233, 235, 238, 242, 251, 265, 275, 280, 300, 323, 353, 360, 363, 363]}, "dispersion_cm-1": {"(ζ, 0, 0)": {"ζ = 0": [0, 0, 0, 96, 102, 107, 112, 123, 128, 131, 131, 133, 162, 169, 176, 182, 187, 190, 190, 191, 200, 201, 207, 210, 212, 226, 227, 230, 234, 240, 242, 244, 247, 250, 256, 283, 303, 334, 341, 350, 388, 388], "ζ = 1/2*": [48, 62, 71, 101, 104, 105, 118, 122, 127, 131, 132, 148, 152, 154, 158, 187, 190, 190, 196, 197, 199, 204, 205, 214, 218, 221, 224, 230, 231, 233, 241, 243, 258, 262, 265, 280, 291, 334, 348, 349, 363, 383], "ζ = 1": [64, 68, 82, 98, 99, 103, 104, 114, 121, 122, 128, 134, 134, 148, 166, 182, 190, 196, 198, 202, 202, 205, 205, 205, 220, 227, 227, 229, 232, 232, 237, 239, 242, 243, 261, 282, 308, 333, 344, 363, 370, 388]}, "(0, ζ, 0)": {"ζ = 0": [0, 0, 0, 90, 102, 107, 112, 123, 128, 131, 131, 133, 162, 169, 176, 181, 187, 190, 191, 199, 200, 201, 207, 210, 212, 224, 226, 230, 234, 237, 242, 247, 250, 254, 256, 283, 290, 341, 350, 355, 373, 393], "ζ = 1/2*": [42, 43, 67, 90, 102, 102, 106, 119, 122, 127, 135, 141, 151, 154, 163, 191, 192, 194, 194, 195, 199, 202, 206, 206, 213, 224, 229, 229, 231, 241, 242, 242, 250, 251, 258, 273, 286, 350, 355, 358, 375, 378], "ζ = 1": [64, 68, 82, 98, 99, 103, 104, 114, 121, 122, 128, 134, 134, 148, 166, 182, 190, 196, 198, 202, 202, 205, 205, 205, 220, 227, 227, 229, 232, 232, 237, 239, 242, 243, 261, 282, 308, 333, 344, 363, 370, 388]}, "(0, 0, ζ)": {"ζ = 0": [0, 0, 0, 90, 102, 107, 112, 123, 128, 131, 133, 134, 164, 169, 176, 181, 187, 190, 190, 191, 201, 204, 207, 210, 212, 224, 227, 230, 234, 238, 240, 242, 247, 254, 256, 283, 303, 338, 350, 372, 373, 388], "ζ = 1/4*": [26, 33, 55, 77, 97, 110, 115, 121, 129, 136, 140, 145, 158, 162, 177, 184, 186, 187, 190, 194, 198, 203, 206, 211, 215, 221, 226, 232, 233, 236, 242, 242, 249, 253, 280, 283, 309, 316, 360, 367, 372, 375], "ζ = 1/2": [51, 55, 62, 73, 86, 114, 118, 122, 129, 140, 140, 151, 152, 169, 174, 179, 180, 188, 192, 195, 195, 202, 204, 211, 219, 220, 224, 232, 232, 236, 238, 242, 257, 265, 282, 297, 304, 331, 340, 341, 375, 378]}}, "density_of_states": {"bin_width_cm-1": 20, "percent_of_modes": [0, 1, 2, 4, 6, 5, 8, 7, 5, 12, 10, 14, 7, 4, 3, 1, 3, 5, 3, 1]}, "mean_frequency_cm-1": 202, "mean_frequency_by_element_cm-1": {"Li": 244, "Cr": 248, "Cl": 170}, "debye_temperature_of_the_mean_frequency_K": 387, "widest_gap_cm-1": 0, "zero_point_energy_meV_per_atom": 37.5, "vibrational_free_energy_meV_per_atom": {"50 K": 37, "100 K": 35, "200 K": 19, "298 K": -6, "600 K": -126, "1000 K": -344}, "vibrational_entropy_J_per_K_mol_atoms": {"50 K": 2.2, "100 K": 8.4, "200 K": 20.4, "298 K": 29.1, "600 K": 45.8, "1000 K": 58.3}, "isochoric_heat_capacity_J_per_K_mol_atoms": {"50 K": 5.0, "100 K": 13.4, "200 K": 20.7, "298 K": 22.8, "600 K": 24.4, "1000 K": 24.7}, "isochoric_specific_heat_at_298_K_J_per_g_K": 0.863, "mean_on_site_force_constant_N_per_m": {"Li": 26, "Cr": 230, "Cl": 71}, "rms_displacement_along_one_axis_at_298_K_Å": {"Li": 0.167, "Cr": 0.102, "Cl": 0.123}, "rms_displacement_along_one_axis_at_0_K_Å": {"Li": 0.105, "Cr": 0.045, "Cl": 0.059}, "rms_displacement_by_axis_at_298_K_Å": {"Li": {"a": 0.171, "b": 0.169, "c": 0.16}, "Cr": {"a": 0.108, "b": 0.098, "c": 0.101}, "Cl": {"a": 0.125, "b": 0.122, "c": 0.122}}}, "structure": {"cell": {"a": 7.239, "b": 10.158, "c": 7.229}, "sites": [["Li", "2a", 0, 0, 0], ["Li", "8m", 0.25, 0.25, 0.233], ["Cr", "2d", 0, 0, 0.5], ["Cl", "4i", 0, 0.2482, 0], ["Cl", "4j", 0, 0.233, 0.5], ["Cl", "8o", 0.2303, 0, 0.2683]], "relaxed_in": "r²SCAN+U (U = 1 eV on Cr)", "starting_structure": "a calculated one from the Materials Project"}, "ground_state": {"method": "r²SCAN+U", "program": "dft", "energy_above_hull_meV_per_atom": 0, "magnetic_order": "ferromagnetic", "kind_of_order_is_decided_in_this_method": false}, "notes_on_the_results": {"notes": ["The zone's boundary is listed only where a wave doubles the cell. The softest mode there has 76% of its kinetic energy on Cl and 19% on Cr.", "The spectrum has no gap wider than 6 cm⁻¹.", "The forces are those of its calculated ferromagnetic order at 0 K.", "The remaining notes are on the crystal's structure and ground state.", "The magnetic order is undecided, since the lowest states are too close to rank with confidence.", "The gap depends on the order: in r²SCAN+U and on the same k-points, another state, with opposed spins and no net moment, has a gap that is 0.07 eV wider."]}, "run_times": {"this_property": ["r²SCAN+U single point (14 atoms, 64 k-points, spin-polarised): 20 s on 4 vCPUs (AMD EPYC).", "r²SCAN+U single point, 62 runs (spin-polarised): from 9 s (14 atoms, 64 k-points) to 27 s (28 atoms, 32 k-points) on 16 vCPUs, summing to 21 min.", "PBEsol+U single point, 2 runs (14 atoms, spin-polarised): 10 s (48 k-points) and 23 s (144 k-points) on 4 vCPUs (AMD EPYC).", "PBEsol+U relaxation (14 atoms, 48 k-points, spin-polarised, 6 steps): 21 s on 4 vCPUs (AMD EPYC).", "PBEsol+U single point with band energies, 2 runs (14 atoms, 144 k-points, spin-polarised): 11 s (bands at 32 k-points) and 13 s (bands at 56 k-points) on 16 vCPUs (AMD EPYC).", "PBEsol+U single point with band energies (14 atoms, 144 k-points, bands at 10 k-points, spin-polarised): 22 s on 4 vCPUs (AMD EPYC).", "PBEsol+U DFPT permittivity and Born charges with their ground state (14 atoms, 60 k-points, 160-point k-mesh for the field's response in a reduced basis, 400-point k-mesh for the sum of the electric susceptibility, spin-polarised): 2.0 min on 16 vCPUs (AMD EPYC).", "phonopy, phonon spectrum and thermal properties from given force constants (14 atoms): 5 s on 4 vCPUs (Intel Xeon).", "phonopy, phonon density of states from given force constants (14 atoms): 2 s on 4 vCPUs (Intel Xeon).", "phonopy, phonon dispersion from given force constants (14 atoms): 2 s on 4 vCPUs (Intel Xeon).", "Together these used 6.4 vCPU-hours."]}}